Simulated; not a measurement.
{"formula": "WO3", "space_group": "P6/mmm", "property": "shifts of the vibrations at Γ with pressure", "method": {"name": "harmonic modes at Γ, from force constants by perturbation theory in r²SCAN, in cells with 2% less and more volume, with the shape and atoms relaxed", "program": "The DFT code, with our own scripts for the modes and their slopes", "known_error": "In our tests on 14 insulators without moments, half of 62 measured slopes, all under 10 cm⁻¹ per GPa, were met within 0.4, and nine in ten within 1.1."}, "notes": ["A Grüneisen parameter is −d ln ν/d ln V, and a slope is that times the frequency over the bulk modulus, both at zero pressure and 0 K.", "A line whose frequency is imaginary or zero is given no shift.", "In our tests, two codes' Grüneisen parameters differed by up to 0.15 for lines above 170 cm⁻¹, and mostly by up to 0.4 for those from 90 to 150, and none under 90 was compared. For a line near 90 cm⁻¹ that pressure softens fast, they were −5.9 and −4.4.", "Polar modes are taken at their transverse frequencies.", "A negative frequency is an imaginary one.", "The values leave out spin–orbit coupling."], "caution": "Some of these results are doubtful; see the notes after them.", "structure": {"cell": {"a": 7.381, "c": 3.797}, "sites": [["W", "3f", 0.5, 0, 0], ["O", "3g", 0.5, 0, 0.5], ["O", "6l", 0.2142, 0.4284, 0]], "relaxed_in": "r²SCAN", "starting_structure": "a calculated one from the Materials Project"}, "values": {"highest_mode_slope_cm-1_per_GPa": null, "highest_mode_gruneisen_parameter": null, "least_gruneisen_parameter_of_modes_from_50_cm-1": null, "modes": [{"frequency_cm-1": -313, "symmetry": "A2u", "allowed_in": "infrared", "gruneisen_parameter": null, "slope_cm-1_per_GPa": null, "kinetic_energy_and_motion": "O 79%, W 21%; stretches W–O"}, {"frequency_cm-1": -250, "symmetry": "E1u", "allowed_in": "infrared", "gruneisen_parameter": null, "slope_cm-1_per_GPa": null, "kinetic_energy_and_motion": "O 74%, W 26%; stretches W–O"}, {"frequency_cm-1": -185, "symmetry": "B1u", "allowed_in": "neither Raman nor infrared", "gruneisen_parameter": null, "slope_cm-1_per_GPa": null, "kinetic_energy_and_motion": "W 56%, O 44%"}, {"frequency_cm-1": -171, "symmetry": "E2u", "allowed_in": "neither Raman nor infrared", "gruneisen_parameter": null, "slope_cm-1_per_GPa": null, "kinetic_energy_and_motion": "W 80%, O 20%"}, {"frequency_cm-1": 90, "symmetry": "B1u", "allowed_in": "neither Raman nor infrared", "gruneisen_parameter": null, "slope_cm-1_per_GPa": null, "kinetic_energy_and_motion": "O 56%, W 44%"}, {"frequency_cm-1": 148, "symmetry": "E2u", "allowed_in": "neither Raman nor infrared", "gruneisen_parameter": null, "slope_cm-1_per_GPa": null, "kinetic_energy_and_motion": "O 80%, W 20%"}, {"frequency_cm-1": 185, "symmetry": "E1u", "allowed_in": "infrared", "gruneisen_parameter": null, "slope_cm-1_per_GPa": null, "kinetic_energy_and_motion": "W 50%, O 50%"}, {"frequency_cm-1": 231, "symmetry": "B2u", "allowed_in": "neither Raman nor infrared", "gruneisen_parameter": null, "slope_cm-1_per_GPa": null, "kinetic_energy_and_motion": "O 57%, W 43%"}, {"frequency_cm-1": 299, "symmetry": "E1u", "allowed_in": "infrared", "gruneisen_parameter": null, "slope_cm-1_per_GPa": null, "kinetic_energy_and_motion": "O 99%"}, {"frequency_cm-1": 334, "symmetry": "E1g", "allowed_in": "Raman", "gruneisen_parameter": null, "slope_cm-1_per_GPa": null, "kinetic_energy_and_motion": "O 100%"}, {"frequency_cm-1": 341, "symmetry": "E2g", "allowed_in": "Raman", "gruneisen_parameter": null, "slope_cm-1_per_GPa": null, "kinetic_energy_and_motion": "O 100%"}, {"frequency_cm-1": 343, "symmetry": "B1g", "allowed_in": "neither Raman nor infrared", "gruneisen_parameter": null, "slope_cm-1_per_GPa": null, "kinetic_energy_and_motion": "O 100%"}, {"frequency_cm-1": 376, "symmetry": "B2u", "allowed_in": "neither Raman nor infrared", "gruneisen_parameter": null, "slope_cm-1_per_GPa": null, "kinetic_energy_and_motion": "W 53%, O 47%"}, {"frequency_cm-1": 407, "symmetry": "B2u", "allowed_in": "neither Raman nor infrared", "gruneisen_parameter": null, "slope_cm-1_per_GPa": null, "kinetic_energy_and_motion": "O 95%"}, {"frequency_cm-1": 411, "symmetry": "E1u", "allowed_in": "infrared", "gruneisen_parameter": null, "slope_cm-1_per_GPa": null, "kinetic_energy_and_motion": "O 60%, W 40%"}, {"frequency_cm-1": 496, "symmetry": "A1g", "allowed_in": "Raman", "gruneisen_parameter": null, "slope_cm-1_per_GPa": null, "kinetic_energy_and_motion": "O 100%"}, {"frequency_cm-1": 506, "symmetry": "E2u", "allowed_in": "neither Raman nor infrared", "gruneisen_parameter": null, "slope_cm-1_per_GPa": null, "kinetic_energy_and_motion": "O 100%; stretches W–O"}, {"frequency_cm-1": 557, "symmetry": "B1u", "allowed_in": "neither Raman nor infrared", "gruneisen_parameter": null, "slope_cm-1_per_GPa": null, "kinetic_energy_and_motion": "O 100%; stretches W–O"}, {"frequency_cm-1": 560, "symmetry": "E1u", "allowed_in": "infrared", "gruneisen_parameter": null, "slope_cm-1_per_GPa": null, "kinetic_energy_and_motion": "O 97%; stretches W–O"}, {"frequency_cm-1": 573, "symmetry": "A2u", "allowed_in": "infrared", "gruneisen_parameter": null, "slope_cm-1_per_GPa": null, "kinetic_energy_and_motion": "O 100%; stretches W–O"}, {"frequency_cm-1": 675, "symmetry": "A2g", "allowed_in": "neither Raman nor infrared", "gruneisen_parameter": null, "slope_cm-1_per_GPa": null, "kinetic_energy_and_motion": "O 100%; stretches W–O"}, {"frequency_cm-1": 988, "symmetry": "E2g", "allowed_in": "Raman", "gruneisen_parameter": null, "slope_cm-1_per_GPa": null, "kinetic_energy_and_motion": "O 100%; stretches W–O"}], "bulk_modulus_GPa": 193, "percent_change_of_axes_for_1_percent_of_volume": {"a": 0.36, "c": 0.28}}, "measured": ["Measured on WO3 (P21/c): bulk modulus 27 GPa."], "ground_state": {"method": "r²SCAN", "program": "dft", "energy_above_hull_meV_per_atom": 48, "magnetic_order": "none"}, "notes_on_the_results": {"notes": ["An imaginary frequency means that in r²SCAN the crystal would distort along that vibration. Moving the atoms along the vibration at 313i cm⁻¹ would lower the space group to P6mm.", "No shift counts as a value, since the structure is unstable as calculated.", "Its harmonic spectrum, by frozen waves, has a mode of 308i cm⁻¹ at Γ, so the crystal may distort at 0 K, and all of this is for the undistorted structure.", "The remaining notes are on the crystal's structure and ground state.", "The crystal lies 48 meV per atom above another structure of this formula, a measured one (COD 2106293) in space group P-1.", "At its size, the gap in r²SCAN is typically 20 to 40% too narrow, by our tests, and can be under half the real one."]}, "run_times": {"this_property": ["r²SCAN relaxation in a fixed cell, 5 runs (12 atoms, 250 k-points): from 5 s (3 steps) to 9 s (1 step) on 16 vCPUs, summing to 34 s.", "r²SCAN DFPT Γ-point phonons with their ground state, 3 runs (12 atoms, 112 k-points): 20 to 26 s each on 16 vCPUs (AMD EPYC), summing to 68 s.", "Together these used 27 vCPU-minutes."]}}